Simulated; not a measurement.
{"formula": "Zr3Fe8Ga", "space_group": "R3m", "property": "electric field gradients and quadrupole couplings", "method": {"name": "r²SCAN", "program": "dft", "known_error": "In our tests on 74 crystals, none a known magnet or with a U, 83 quadrupole couplings lay typically 10% from the measured ones, but small ones can be far off, and in four salts with nearly degenerate d orbitals Fe's Mössbauer splittings were mostly 1.6 to 3 times too large."}, "notes": ["The gradients are for atoms at rest. Vzz is the tensor's principal value of largest size. A coupling is the size of eQVzz/h, for the isotope's tabulated quadrupole moment Q (Stone, IAEA, INDC(NDS)-0833, 2021). A site's number counts its element's sites in the structure's order.", "The gradients are those of the magnetic state, whose order, uneven filling of the orbitals or slight distortion can give a site a gradient or an asymmetry that the structure's symmetry forbids. Where it makes a site's atoms differ, the largest is given. An NQR line leaves out the hyperfine field of that order, which would split it.", "The remaining notes are on the crystal's structure and ground state.", "r²SCAN puts the magnetic metals Cr, Fe and Co too low in energy beside many of their compounds, so one that has been made can seem unstable, most of all where that element is among its competing phases.", "r²SCAN can give a metal moments that are too large, or that the real one lacks, and can choose the wrong order."], "structure": {"cell": {"a": 4.955, "c": 24.247}, "sites": [["Zr", "3a", 0, 0, 0], ["Zr", "3a", 0, 0, 0.1279], ["Zr", "3a", 0, 0, 0.5075], ["Fe", "3a", 0, 0, 0.315], ["Fe", "3a", 0, 0, 0.8152], ["Fe", "9b", 0.1666, 0.8334, 0.398], ["Fe", "9b", 0.1675, 0.8325, 0.8993], ["Ga", "3a", 0, 0, 0.6304]], "relaxed_in": "r²SCAN", "starting_structure": "a calculated one from the Open Quantum Materials Database"}, "values": {"sites": {"Zr1": {"Vzz_1e21_V_per_m2": -1.17, "asymmetry": 0.0, "isotope": "91Zr", "quadrupole_coupling_size_MHz": 4.99, "highest_NQR_line_MHz": 1.5}, "Zr2": {"Vzz_1e21_V_per_m2": -0.52, "asymmetry": 0.0, "isotope": "91Zr", "quadrupole_coupling_size_MHz": 2.21, "highest_NQR_line_MHz": 0.664}, "Zr3": {"Vzz_1e21_V_per_m2": 2.32, "asymmetry": 0.0, "isotope": "91Zr", "quadrupole_coupling_size_MHz": 9.86, "highest_NQR_line_MHz": 2.96}, "Fe1": {"Vzz_1e21_V_per_m2": -7.4, "asymmetry": 0.0}, "Fe2": {"Vzz_1e21_V_per_m2": -5.57, "asymmetry": 0.0}, "Fe3": {"Vzz_1e21_V_per_m2": -6.56, "asymmetry": 0.2}, "Fe4": {"Vzz_1e21_V_per_m2": -6.74, "asymmetry": 0.4}, "Ga": {"Vzz_1e21_V_per_m2": -0.28, "asymmetry": 0.0, "Vzz_axis": "along c (towards a neighbouring Zr)", "isotope": "69Ga", "quadrupole_coupling_size_MHz": 1.17, "highest_NQR_line_MHz": 0.585}}}, "ground_state": {"method": "r²SCAN", "program": "dft", "energy_above_hull_meV_per_atom": 57, "magnetic_order": "ferrimagnetic"}, "notes_on_the_results": {"notes": ["By Löwdin's projections, Ga's p orbital along the axis of Vzz holds 0.93 electrons, and the two across it 0.93 each on average. These counts move charge from anions to cations, so they compare only between sites with like neighbours, and to about 0.03 electron. In our tests an imbalance of under 0.2 electron followed the gradient poorly.", "At Zr1, Zr2, Zr3, Fe1, Fe2, Fe3 and Fe4, a coarser mesh of k-points may change the gradient by up to a quarter, or by 0.04 × 10²¹ V/m² where it is small."]}, "run_times": {"this_property": ["r²SCAN single point with electric field gradients, 2 runs (12 atoms, spin-polarised): 52 s (500 k-points) and 85 s (1,323 k-points) on 16 vCPUs (AMD EPYC).", "r²SCAN single point (12 atoms, 512 k-points, spin-polarised): 62 s on 16 vCPUs (AMD EPYC).", "Together these used 53 vCPU-minutes."]}}